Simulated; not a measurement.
{"formula": "TiVAl2", "space_group": "I4/mmm", "property": "electric field gradients and quadrupole couplings", "method": {"name": "r²SCAN", "program": "dft", "known_error": "In our tests on 74 crystals, none a known magnet or with a U, 83 quadrupole couplings lay typically 10% from the measured ones, but small ones can be far off, and in four salts with nearly degenerate d orbitals Fe's Mössbauer splittings were mostly 1.6 to 3 times too large."}, "notes": ["The gradients are for atoms at rest. Vzz is the tensor's principal value of largest size. A coupling is the size of eQVzz/h, for the isotope's tabulated quadrupole moment Q (Stone, IAEA, INDC(NDS)-0833, 2021).", "The gradients are those of the magnetic state, whose order, uneven filling of the orbitals or slight distortion can give a site a gradient or an asymmetry that the structure's symmetry forbids. Where it makes a site's atoms differ, the largest is given. An NQR line leaves out the hyperfine field of that order, which would split it.", "The remaining notes are on the crystal's structure and ground state.", "r²SCAN can give a metal moments that are too large, or that the real one lacks, and can choose the wrong order."], "caution": "Some of these results are doubtful; see the notes after them.", "structure": {"cell": {"a": 3.912, "c": 7.998}, "sites": [["Ti", "2a", 0, 0, 0], ["V", "2b", 0, 0, 0.5], ["Al", "4d", 0, 0.5, 0.25]], "relaxed_in": "r²SCAN", "starting_structure": "a calculated one from the Alexandria database"}, "values": {"sites": {"Ti": {"Vzz_1e21_V_per_m2": 3.36, "asymmetry": 0.0, "isotope": "49Ti", "quadrupole_coupling_size_MHz": 20.1, "highest_NQR_line_MHz": 4.3}, "V": {"Vzz_1e21_V_per_m2": 1.44, "asymmetry": 0.0, "isotope": "51V", "quadrupole_coupling_size_MHz": 1.81, "highest_NQR_line_MHz": 0.388}, "Al": {"Vzz_1e21_V_per_m2": -2.2, "asymmetry": 0.0, "Vzz_axis": "along c", "isotope": "27Al", "quadrupole_coupling_size_MHz": 7.81, "highest_NQR_line_MHz": 2.34}}}, "ground_state": {"method": "r²SCAN", "program": "dft", "energy_above_hull_meV_per_atom": 23, "magnetic_order": "ferrimagnetic"}, "notes_on_the_results": {"notes": ["By Löwdin's projections, Al's p orbital along the axis of Vzz holds 0.98 electrons, and the two across it 0.77 each on average. These counts move charge from anions to cations, so they compare only between sites with like neighbours, and to about 0.03 electron. In our tests such counts followed large changes of a gradient, but not always those of about 10%.", "At Ti and V, a coarser mesh of k-points may change the gradient by up to a quarter, or by 0.04 × 10²¹ V/m² where it is small."]}, "run_times": {"this_property": ["r²SCAN single point with electric field gradients, 2 runs (4 atoms, spin-polarised): 28 s (6,615 k-points) and 57 s (16,000 k-points) on 16 vCPUs (AMD EPYC).", "r²SCAN single point (4 atoms, 3,456 k-points, spin-polarised): 64 s on 4 vCPUs (AMD EPYC).", "Together these used 27 vCPU-minutes."]}}